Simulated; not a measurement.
{"formula": "AgBS2", "space_group": "C2/c", "property": "spin–orbit splittings at the band edges", "method": {"name": "r²SCAN with spin–orbit coupling", "program": "dft", "known_error": "In our tests on 11 semiconductors with no atom heavier than tellurium, r²SCAN's split-off energies were typically 5% under the measured ones (in Carrier and Wei, arXiv:cond-mat/0403409), while its gaps are usually too narrow, and its spin splittings have had only one test against measurement (Sakano et al., arXiv:1205.3005)."}, "notes": ["The bands, and so the gap, were made self-consistent with spin–orbit coupling, with no atom moved.", "The crystal has an inversion, which with time reversal keeps every level twofold, so no band's spins are split.", "Coordinates of k are in the reciprocal axes of the conventional cell.", "The remaining notes are on the crystal's structure and ground state.", "r²SCAN+rVV10 puts Cu's and Ag's filled d levels too high, so such a compound's gap is typically 0.6 to 1.1 eV too narrow, and can close."], "caution": "The crystal's structure or ground state is in some doubt; see the notes after the results.", "values": {"r²SCAN_gap_without_the_coupling_eV": 1.7, "r²SCAN_gap_with_the_coupling_eV": 1.69, "valence_top_at": "near k = (0.42, 0, 0.16)", "conduction_bottom_at": "near k = (0.57, 0, −0.65)", "valence_spin_splitting_meV": 0, "valence_spin_splitting_coefficient_α_eV_Å": 0, "conduction_spin_splitting_meV": 0, "conduction_spin_splitting_coefficient_α_eV_Å": 0}, "structure": {"cell": {"a": 7.74, "b": 8.542, "c": 5.174, "beta": 120.53}, "sites": [["Ag", "4e", 0, 0.086, 0.25], ["B", "4e", 0, 0.4944, 0.25], ["S", "8f", 0.1495, 0.3806, 0.6196]], "relaxed_in": "r²SCAN+rVV10", "starting_structure": "a calculated one from the Alexandria database"}, "ground_state": {"method": "r²SCAN+rVV10", "program": "dft", "energy_above_hull_meV_per_atom": 58, "magnetic_order": "none"}, "notes_on_the_results": {"notes": ["Without the coupling, neither edge is a threefold level that lies clear of the other bands, so no split-off energy is given.", "The remaining notes are on the crystal's structure and ground state.", "The crystal's relaxation moved far from the starting structure.", "The crystal's strongest bonds, judged by their lengths, formed layers before its relaxation, and now form a three-dimensional network.", "The crystal lies 58 meV per atom above another structure of this formula, one from our own calculations in space group Ima2."]}, "run_times": {"this_property": ["r²SCAN single point, 2 runs (8 atoms): 6 s (75 k-points) and 9 s (252 k-points) on 4 vCPUs (AMD EPYC).", "r²SCAN single point with band energies, 3 runs (8 atoms, 75 k-points): from 6 s (bands at 10 k-points) to 13 s (bands at 127 k-points) on 4 vCPUs (AMD EPYC), summing to 27 s.", "r²SCAN+SOC single point with band energies (8 atoms, 75 k-points, with a search for the band edges over many further k-points): 7 s on 16 vCPUs (AMD EPYC).", "Together these used 4.7 vCPU-minutes."]}}